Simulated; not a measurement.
{"formula": "Ba6PtP2", "space_group": "C2/m", "property": "plasma frequency and Fermi velocity", "method": {"name": "r²SCAN+rVV10", "program": "The DFT code and BoltzTraP2 26.3.1", "known_error": "In our tests on 28 metals, its plasma frequencies missed the measured ones by 13% in the median and were mostly too high, most of all in the magnets Fe and FeSn, at 1.7 and 2.6 times the measured."}, "notes": ["BoltzTraP2 interpolated the bands from 198 irreducible k-points. The sums over the Fermi surface are at 300 K, without spin–orbit coupling. The plasma frequency is Drude's, unscreened. All electrons are taken to have one mean free path λ, which isn't calculated. Correlations that make electrons heavier are left out.", "These are the figures of the magnetic order that is given, and can change much with that order."], "caution": "The crystal's structure or ground state is in some doubt; see the notes after the results.", "values": {"plasma_frequency_eV": 1.08, "rms_fermi_velocity_1e5_m_per_s": 2.71, "resistivity_times_mean_free_path_1e-16_ohm_m2": 120, "lowest_plasma_frequency_eV": 0.75, "highest_plasma_frequency_eV": 1.35, "resistivity_times_mean_free_path_along_best_axis_1e-16_ohm_m2": 74.8, "resistivity_times_mean_free_path_along_worst_axis_1e-16_ohm_m2": 216}, "structure": {"cell": {"a": 20.545, "b": 4.616, "c": 9.316, "beta": 104.65}, "sites": [["Ba", "4i", 0.1568, 0, 0.0973], ["Ba", "4i", 0.1741, 0, 0.5716], ["Ba", "4i", 0.4915, 0, 0.7636], ["Pt", "2a", 0, 0, 0], ["P", "4i", 0.3335, 0, 0.666]], "relaxed_in": "r²SCAN+rVV10", "starting_structure": "a calculated one from the Alexandria database"}, "ground_state": {"method": "r²SCAN+rVV10", "program": "dft", "energy_above_hull_meV_per_atom": null, "magnetic_order": "antiferromagnetic"}, "notes_on_the_results": {"notes": ["The plasma frequency is 1.35 eV along b, 1.05 at 4° from c and 0.75 at 4° from the normal to the bc plane, with a root mean square of 1.08. On their own k-mesh, these sums have 0.29 states per eV and atom at the Fermi level.", "The resistivity times λ is 74.8 × 10⁻¹⁶ Ω m² along b, 142 at 5° from c and 216 at 5° from the normal to the bc plane, with a harmonic mean of 120.", "The remaining notes are on the crystal's structure and ground state.", "The spin density's absolute value adds up to 1.65 μB per formula unit, and the moments within atomic spheres, without their signs, to 0.07. Before it's relaxed, this state lies 11.3 meV per atom below the one without spin. Another pattern of the spins is too close in energy to rank, so the pattern is in doubt, and with it the bands near the Fermi level. DFT often gives a metal weak moments that the real one lacks, so this one's may not be real.", "The lowest ferrimagnetic state lies 3.0 meV per atom above this one, with the full k-points and before either is relaxed.", "A further run with spin–orbit coupling ended with markedly other moments than the ground state's, which may or may not be the coupling's doing.", "The energy above the hull has no value, since the competing phases weren't searched for spins that no one atom holds, which could lower them too. The crystal's state without spin lies at least 56 meV per atom above the hull, by our list of measured and predicted phases in the same method, and perhaps much more."]}, "run_times": {"this_property": ["r²SCAN+rVV10 single point with band energies, 5 runs (18 atoms, 135 k-points, spin-polarised): from 68 s (bands at 34 k-points) to 3.4 min (bands at 320 k-points) on 16 vCPUs (Intel Xeon), summing to 11 min.", "BoltzTraP2, band interpolation and Boltzmann transport, 3 runs (18 atoms, 16 bands): from 3 s (34 irreducible k-points) to 5 s (198 irreducible k-points) on 4 vCPUs (AMD EPYC), summing to 12 s.", "Together these used 3.0 vCPU-hours."]}}